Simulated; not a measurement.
{"formula": "LaPdAs", "space_group": "P-6m2", "property": "orbital make-up of the electronic states", "method": {"name": "r²SCAN, with Löwdin's projections of the states", "program": "our DFT code", "known_error": "In our tests on 61 crystals, our DFT code and VASP agreed within 0.05 eV on a centre and 1 point on a share nine times in ten, but another choice of orbitals often changes a share by 10 to 60% of itself, and typically moves a centre by 0.1 eV, or by 0.3 for an early metal's d and 0.7 for a metal's p."}, "notes": ["Our DFT code projects the states on free atoms' orbitals, made orthogonal by Löwdin's method, and our own script averages over energy, so counts and shares are approximate.", "A shell's centre is the mean energy of the middle 80% of its filled states, over all its element's atoms, and its marks are the means around their 10% and 90% points. Its count includes its share of the bonds, so a formally empty shell has one too.", "Energies are from the Fermi level, and states are counted down to −12 eV, or −17 for La 5d, As 4s and As 4p. A shell may have gaps between its marks, so its centre is a mean and needn't be a level. Weight in a distant band can pull a mark far out, and the centre too.", "Densities of states are of both spins, and are converged to about 5%, except beside narrow peaks and in dips. Those at the Fermi level are averaged over about 0.1 eV, so beside a steep edge they take in its tail.", "The rest of the states lies in shells that aren't named, such as most elements' outer s, or in no orbital, as between the atoms. Most metals' empty p shells aren't projected on, so their neighbours' counts and shares take in part of that weight.", "The d shell of La is wide enough to take in part of the neighbours' states, so its weight in the filled states and at the Fermi level can be too high.", "The f shell of La is empty in the free atom, so its count is mixed in from other states, and its weight in the filled states and at the Fermi level depends much on the projection."], "caution": "The crystal's structure or ground state is in some doubt; see the notes after the results.", "values": {"filled_shells": {"La 5d": {"electrons_per_atom": 1.9, "centre_eV": -2.94, "lower_mark_eV": null, "upper_mark_eV": -0.8}, "La 4f": {"electrons_per_atom": 0.2, "centre_eV": -2.1, "lower_mark_eV": -4.8, "upper_mark_eV": -0.6}, "Pd 4d": {"electrons_per_atom": 9.3, "centre_eV": -3.52, "lower_mark_eV": -4.9, "upper_mark_eV": -1.9}, "As 4s": {"electrons_per_atom": 1.5, "centre_eV": -11.29, "lower_mark_eV": -11.5, "upper_mark_eV": -8.0}, "As 4p": {"electrons_per_atom": 3.8, "centre_eV": -3.19, "lower_mark_eV": -5.2, "upper_mark_eV": -1.0}}, "states_at_the_fermi_level_per_eV_per_atom": 0.26, "mean_states_per_eV_per_atom_in_ranges_from_the_fermi_level": {"−1.5 to 0 eV": 0.46, "−0.3 to 0 eV": 0.11, "0 to 0.3 eV": 0.44, "0 to 1.5 eV": 0.45}, "shares_at_the_fermi_level_percent": {"La 5d": 57, "As 4p": 11, "La 4f": 6, "Pd 4d": 5, "As 4s": 1, "the rest": 21}, "states_at_the_fermi_level_per_eV_per_atom_of_its_element": {"La 5d": 0.45, "La 4f": 0.045, "Pd 4d": 0.043, "As 4s": 0.004, "As 4p": 0.084}}, "structure": {"cell": {"a": 4.382, "c": 4.064}, "sites": [["La", "1a", 0, 0, 0], ["Pd", "1d", "1/3", "2/3", 0.5], ["As", "1f", "2/3", "1/3", 0.5]], "relaxed_in": "r²SCAN", "starting_structure": "a calculated one from the Alexandria database"}, "ground_state": {"method": "r²SCAN", "program": "our DFT code", "energy_above_hull_meV_per_atom": 18, "magnetic_order": "none"}, "notes_on_the_results": {"notes": ["Part of La 5d lies far down, among the s bands, which pull its lower mark down to −7.9 eV, so that isn't given as a value.", "Within 1.5 eV of the Fermi level the density of states, per eV and atom and averaged over about 0.1 eV, is highest (0.81) at the lower end of that range. Within 1.5 eV of the Fermi level it is lowest (0.055) at +1.35 eV.", "The remaining notes are on the crystal's structure and ground state.", "The crystal lies 18 meV per atom above another structure of this formula, one from the Materials Project in space group P6_3/mmc."]}, "run_times": {"this_property": ["Our DFT code, r²SCAN single point with density of states (3 atoms, 9×9×9 k-mesh, 4,624-point k-mesh for the density of states): 36 s on 4 vCPUs (Intel Xeon)."]}}